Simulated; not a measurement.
{"formula": "Cd2PtO4", "space_group": "Pbam", "property": "refractive index and optical absorption", "method": {"name": "r²SCAN by independent particles, moved to HSE06's gap, without excitons, local fields, phonons or spin–orbit coupling", "program": "dft", "known_error": "In our tests on 54 crystals with direct gaps over 1.2 eV, it missed the refractive index measured below the gap by 3% on average, while Abbe numbers were about a quarter too high, and absorption near the edge was often only half the measured."}, "notes": ["If p, d or f levels of Pt form a band edge, spin–orbit coupling mixes them, which can brighten a weak or forbidden transition, though not one that parity forbids, and can shrink the spread between polarisations.", "The onsets share the error of HSE06's gap. We have no test on such crystals, and in our tests on nine compounds of Pd, Pt or Ir without moments, none an oxide, fluoride or chloride, HSE06 missed the measured gap by 0.3 eV on average, either way.", "The remaining notes are on the crystal's structure and ground state.", "The gap of an oxide of Zn, Cd, In or tetravalent Sn in r²SCAN is often half the real one."], "values": {"refractive_index_at_long_wavelengths": 2.37, "electronic_permittivity": 5.62, "refractive_index_at_589_nm": 2.49, "refractive_index_at_589_nm_by_polarisation": {"along a": 2.49, "along b": 2.42, "along c": 2.54}, "birefringence_at_long_wavelengths": 0.108, "birefringence_at_589_nm": 0.12, "abbe_number": null, "onset_of_direct_absorption_at_1_per_μm_eV": 3.29, "onset_above_band_gap_eV": 1.24, "onset_of_direct_absorption_at_10_per_μm_eV": 3.65, "direct_absorption_at_589_nm_per_μm": 0, "efficiency_of_an_ideal_solar_cell_0.5_μm_thick_by_direct_absorption_percent": 2.9}, "structure": {"cell": {"a": 5.561, "b": 9.782, "c": 3.152}, "sites": [["Cd", "4g", 0.0583, 0.3216, 0], ["Pt", "2b", 0, 0, 0.5], ["O", "4g", 0.2233, 0.0374, 0], ["O", "4h", 0.1389, 0.8094, 0.5]], "relaxed_in": "r²SCAN", "starting_structure": "a calculated one from the Open Quantum Materials Database"}, "ground_state": {"method": "r²SCAN", "program": "dft", "energy_above_hull_meV_per_atom": 0, "magnetic_order": "none"}, "notes_on_the_results": {"notes": ["Every transition is moved up by 1.06 eV, which makes the least direct gap 2.15 eV, as in HSE06. The band gap in HSE06 is 2.05 eV, and without phonons nothing is absorbed between the two.", "The transition across r²SCAN's least direct gap, at Γ, is forbidden or nearly so: its Kane energy 2|p|²/m is under 0.01 eV. The first transition at that point whose mean Kane energy is 1 eV or more lies 1.57 eV higher.", "Direct absorption that is under 1 per μm, but can still matter in a thick piece, begins at the least direct gap of 2.15 eV.", "Some polarisation reaches 1 per μm at 3.18 eV, and at 3.32 eV all of them do, a spread of 0.15 eV. By axis, it is first reached at 3.18 eV along a, 3.32 eV along b and 3.31 eV along c.", "Up to 9 eV, the mean ε₂, smoothed by 0.1 eV, has a peak of 8.3 at 5.7 eV.", "The mean index rises by 0.1018 from 656 to 486 nm, for an Abbe number of 14.6, which doesn't count, since the crystal absorbs at or near those wavelengths.", "Sunlight (AM1.5G) offers 13.5 mA/cm² above the band gap of 2.05 eV, of which a film 500 nm thick on a mirror, with no reflection at its front, absorbs 1.9 by direct transitions. With only the radiative loss of a perfect absorber with that gap, a film's efficiency would be 2.9%."]}, "run_times": {"this_property": ["HSE06 single point with band energies (14 atoms, 135 k-points, bands at 7 k-points): 26 s on 16 vCPUs (AMD EPYC 9R45).", "r²SCAN single point with independent-particle optics (14 atoms, 135 k-points, 131 bands, k·p interpolation between the k-points): 1.9 min on 4 vCPUs (Intel Xeon).", "r²SCAN single point with independent-particle optics (14 atoms, 135 k-points, 1 k-point for the optics, 29 empty bands): 29 s on 4 vCPUs (Intel Xeon).", "Together these used 17 vCPU-minutes."]}}